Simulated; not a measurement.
{"formula": "Li3DySb2", "space_group": "P-3m1", "property": "surface energy and work function", "of": {"face": "(0 1 -1 1)", "terminations": ["Li, with Li at 0.64 Å and Sb at 1.43 Å beneath it as cut", "Li, with Sb at 0.79 Å beneath it as cut"]}, "method": {"name": "r²SCAN on a slab", "program": "our DFT code", "known_error": "In our r²SCAN tests, work functions were 0.2 eV too low on average and up to 0.7 (37 faces of 16 crystals), and five elements' mean surface energies within 21% of measurement; compounds' are untested."}, "notes": ["The surface stress is rough: in our test on one face of a metal, it went from 0.8 to 1.9 N/m with the mesh and the thickness.", "The cut breaks 13.5 Li–Dy (3.59 to 3.64 Å), 13.5 Li–Sb (2.72 to 3.18 Å), 8.1 Li–Li (2.82 Å) and 5.4 Dy–Sb (3.16 Å) bonds per nm², for the two new faces together.", "The slab's two sides differ, so its energy and stress are their means, and any pair of numbers is in the order of the terminations.", "The slab is bare and stoichiometric. A learned potential (PET-OMat) chose its cut and starting positions, from which r²SCAN relaxed it, with its middle held. A reconstruction may have been missed, and no other thickness was tried.", "The values leave out spin–orbit coupling.", "The remaining notes are on the crystal's structure and ground state.", "Dy is calculated as trivalent, with its 4f electrons held in the core, so their moment and levels are left out. Its PAW file is pslibrary's, regenerated with an added f projector that was set by agreement with VASP.", "The ground state's values with spin–orbit coupling are our DFT code's without it, plus the changes that VASP finds in r²SCAN, since our DFT code can't add it with our PAW files that hold 4f electrons in the core."], "caution": "The crystal's structure or ground state is in some doubt; see the notes after the results.", "structure": {"cell": {"a": 4.527, "c": 7.172}, "sites": [["Li", "1a", 0, 0, 0], ["Li", "2d", "1/3", "2/3", 0.1475], ["Dy", "1b", 0, 0, 0.5], ["Sb", "2d", "1/3", "2/3", 0.7479]], "relaxed_in": "r²SCAN", "starting_structure": "a calculated one from the Materials Project", "slab": {"atoms": 30, "thickness_A": 17.2, "surface_cell": {"a": 4.53, "b": 8.48, "gamma": 105.5}}}, "values": {"mean_surface_energy_J_per_m2": 0.64, "work_function_eV": [2.28, 3.78], "mean_tensile_surface_stress_averaged_over_directions_N_per_m": 0.6, "outer_atoms_move_out_from_slab_middle_A": [{"Li": -0.36}, {"Li": 0.08}]}, "ground_state": {"method": "r²SCAN", "program": "our DFT code", "energy_above_hull_meV_per_atom": 0, "magnetic_order_without_4f_moments": "none"}, "notes_on_the_results": {"notes": ["Another cut of this face gives 0.55 J/m².", "The remaining notes are on the crystal's structure and ground state.", "The ground state's bands, in r²SCAN, touch or overlap only slightly, and that functional can close a real gap."]}, "run_times": {"this_property": ["The learned potential PET-OMat, first guess at the structure, which DFT may not use (6 atoms): 10 s on 4 vCPUs (AMD EPYC).", "The learned potential PET-OMat, screening and relaxations of candidate slabs, 3 runs (at most 112 atoms): from 27 s (1 face) to 4.6 min (13 faces) on 16 vCPUs (AMD EPYC), summing to 6.3 min.", "Our DFT code, r²SCAN relaxation in a fixed cell, 4 runs (cell with vacuum): from 22 s (24 atoms, 40 k-points, 4 steps) to 76 s (60 atoms, 20 k-points, 4 steps) on 16 vCPUs (AMD EPYC), summing to 3.2 min.", "Our DFT code, r²SCAN single point, 6 runs: from 23 s (24 atoms, 84 k-points, cell with vacuum) to 1.8 min (60 atoms, 42 k-points, cell with vacuum) on 16 vCPUs (AMD EPYC), summing to 4.7 min.", "Our DFT code, r²SCAN single point, 2 runs (6 atoms): 61 s (1,596 k-points) and 63 s (1,632 k-points) on 4 vCPUs (AMD EPYC).", "Our DFT code, r²SCAN single point with band energies, 3 runs (cell with vacuum): from 28 s (24 atoms, 84 k-points, bands at 22 k-points) to 2.2 min (60 atoms, 42 k-points, bands at 17 k-points) on 16 vCPUs (AMD EPYC), summing to 3.3 min.", "Together these used 4.8 vCPU-hours.", "These runs were for 4 cuts of its faces together."]}}